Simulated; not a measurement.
{"formula": "Cu3Zn", "space_group": "Pm-3m", "property": "surface energy and work function", "of": {"face": "(1 0 0)", "terminations": ["CuZn, with 2 Cu at 1.81 Å beneath it as cut", "2 Cu, with CuZn at 1.81 Å beneath it as cut"]}, "method": {"name": "r²SCAN on a slab", "program": "dft", "known_error": "In our r²SCAN tests, work functions were 0.2 eV too low on average and up to 0.7 (37 faces of 16 crystals), and five elements' mean surface energies within 21% of measurement; compounds' are untested."}, "notes": ["The surface stress is rough: in our test on one face of a metal, it went from 0.8 to 1.9 N/m with the mesh and the thickness.", "The cut breaks 30.4 Cu–Cu (2.56 Å) and 30.4 Cu–Zn (2.56 Å) bonds per nm², for the two new faces together.", "The slab's two sides differ, so its energy and stress are their means, and any pair of numbers is in the order of the terminations.", "The slab is bare and stoichiometric. A learned potential (PET-OMat) chose its cut and starting positions, from which r²SCAN relaxed it, with its middle held. A reconstruction may have been missed, and no other thickness was tried."], "structure": {"cell": {"a": 3.625}, "sites": [["Cu", "3c", 0, 0.5, 0.5], ["Zn", "1a", 0, 0, 0]], "relaxed_in": "r²SCAN", "starting_structure": "a calculated one from the Alexandria database", "slab": {"atoms": 16, "thickness_A": 14.5, "surface_cell": {"a": 3.62, "b": 3.62, "gamma": 90.0}}}, "values": {"mean_surface_energy_J_per_m2": 1.62, "work_function_eV": [4.33, 4.46], "mean_tensile_surface_stress_averaged_over_directions_N_per_m": 1.3, "outer_atoms_move_out_from_slab_middle_A": [{"Cu": -0.11, "Zn": 0.0}, {"Cu": -0.08}]}, "ground_state": {"method": "r²SCAN", "program": "dft", "energy_above_hull_meV_per_atom": 0, "magnetic_order": "none"}, "run_times": {"this_property": ["The learned potential PET-OMat, first guess at the structure, which DFT may not use (4 atoms): 9 s on 4 vCPUs (AMD EPYC).", "The learned potential PET-OMat, screening and relaxations of candidate slabs, 3 runs (at most 112 atoms): from 23 s (1 face) to 60 s (8 faces) on 16 vCPUs (Intel Xeon), summing to 1.8 min.", "r²SCAN relaxation in a fixed cell, 4 runs (cell with vacuum): from 14 s (16 atoms, 100 k-points, 5 steps) to 47 s (24 atoms, 80 k-points, 4 steps) on 16 vCPUs, summing to 2.2 min.", "r²SCAN single point, 3 runs (cell with vacuum): from 14 s (28 atoms, 121 k-points) to 65 s (48 atoms, 88 k-points) on 16 vCPUs (AMD EPYC), summing to 2.2 min.", "r²SCAN single point, 5 runs: from 14 s (4 atoms, 4,050 k-points) to 67 s (8 atoms, 2,288 k-points) on 4 vCPUs (Intel Xeon), summing to 3.3 min.", "Together these used 1.9 vCPU-hours.", "These runs were for 4 cuts of its faces together."]}}